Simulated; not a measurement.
{"formula": "In3Si23", "space_group": "Pm-3n", "property": "electric field gradients and quadrupole couplings", "method": {"name": "r²SCAN", "program": "dft", "known_error": "In our tests on 74 crystals, 83 quadrupole couplings of various elements lay typically 10% from the measured ones, and within 25% four times in five, though small ones can be far off."}, "notes": ["The gradients are for atoms at rest. Vzz is the tensor's principal value of largest size. A coupling is the size of eQVzz/h, for the isotope's tabulated quadrupole moment Q (Stone, IAEA, INDC(NDS)-0833, 2021). A site's number counts its element's sites in the structure's order.", "Spin–orbit coupling is left out, which can move the gradients at and beside In. In our tests it moved some heavy elements' by next to nothing, and Bi's in Bi₂Se₃ by over half."], "caution": "Some of these results are doubtful; see the notes after them.", "structure": {"cell": {"a": 10.189}, "sites": [["In", "6c", 0.25, 0, 0.5], ["Si", "6d", 0.25, 0.5, 0], ["Si", "16i", 0.1842, 0.1842, 0.1842], ["Si", "24k", 0, 0.1173, 0.3074]], "relaxed_in": "r²SCAN", "starting_structure": "a calculated one from the Alexandria database"}, "values": {"sites": {"In": {"Vzz_1e21_V_per_m2": -1.24, "asymmetry": 0.0, "Vzz_axis": "along ⟨100⟩", "isotope": "115In", "quadrupole_coupling_size_MHz": 23.2, "highest_NQR_line_MHz": 3.86}, "Si1": {"Vzz_1e21_V_per_m2": 1.05, "asymmetry": 0.0}, "Si2": {"Vzz_1e21_V_per_m2": -0.6, "asymmetry": 0.0}, "Si3": {"Vzz_1e21_V_per_m2": 0.72, "asymmetry": 0.48}}}, "ground_state": {"method": "r²SCAN", "program": "dft", "energy_above_hull_meV_per_atom": 126, "magnetic_order": "none"}, "notes_on_the_results": {"notes": ["At In, a coarser mesh of k-points changes the gradient by 16%.", "Among the atoms of In, Vzz lies along 3 different directions.", "By Löwdin's projections, In's p orbital along the axis of Vzz holds 0.36 electrons, and the two across it 0.34 each on average. These counts move charge from anions to cations, so they compare only between sites with like neighbours, and to about 0.03 electron. In our tests an imbalance of under 0.2 electron followed the gradient poorly.", "At Si1, Si2 and Si3, a coarser mesh of k-points may change the gradient by up to a quarter, or by 0.04 × 10²¹ V/m² where it is small."]}, "run_times": {"this_property": ["r²SCAN single point with electric field gradients, 2 runs (52 atoms): 13 s (54 k-points) and 15 s (5×5×5 k-mesh) on 16 vCPUs (AMD EPYC).", "r²SCAN single point (52 atoms, 5×5×5 k-mesh): 31 s on 16 vCPUs (AMD EPYC).", "Together these used 16 vCPU-minutes."]}}